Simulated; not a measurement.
{"molecule": "Ni(EtCp)F", "what": "How (ethylcyclopentadienyl)fluoronickel ionises, takes up an electron and breaks into ions, in the gas", "formula": "C7H9FNi", "ligands": {"EtCp": "ethylcyclopentadienyl"}, "about": "Each species is calculated as one molecule in vacuum, in its lowest form found. Molecules are chosen to fill series, and some have never been made.", "series": ["The ions of M(EtCp)F, in the gas", "The ions of NiFX, in the gas", "The ions of Ni(EtCp)X, in the gas", "The ions of Ni(EtCp)₂₋ₙFₙ, in the gas", "Ions by the loss of EtCp from M(EtCp)F, in the gas", "Ions by the loss of X from NiFX, in the gas", "Ions by the loss of EtCp from Ni(EtCp)X, in the gas", "Ions by the loss of F from M(EtCp)F, in the gas", "Ions by the loss of F from NiFX, in the gas", "Ions by the loss of X from Ni(EtCp)X, in the gas"], "method": {"program": "PySCF 2.15.1, with density fitting. Our own code converges most of its orbitals, by direct minimisation, moves the atoms, and does some of its sums in a faster order.", "structures": "Relaxed in ωB97X-D3(BJ) and def2-TZVP (def2-SVP on C and H past 12 atoms), with core potentials beyond Kr, and with diffuse s and p functions for an anion. Differences of its forces gave the harmonic vibrations. Hirshfeld's charges and spins rest on spherical, spin-restricted Hartree–Fock atoms in their ground configurations, with fractional fillings.", "search": "A neutral's shapes, conformers and spins were searched with the learned potential OrbMol-v2, and then with DFT. Each ion was relaxed in its likely spins, first in def2-SVP, from the neutral's structure, from forms that the potential proposed and, with up to 8 atoms, from stretched and bent ones. It's the lowest form that any start reached, even if its bonds changed. Other isomers weren't searched for, and may lie lower.", "energies": "Differences of single points on those structures, with all electrons and scalar relativity (X2C), in x2c-TZVPPall with diffuse s, p and d functions (on H, x2c-TZVPall with a diffuse s). Each electronic state is the lowest found in ωB97X-D3(BJ), and the other methods start from it. Open shells are unrestricted, and so is a singlet where that was found to lower it. The main method is ωB97M-V, whose VV10 term is added after convergence, and B2GP-PLYP is a double hybrid. Each species has the spin that is lowest in ωB97M-V, unless all three other functionals put another lower. PBE0, and r²SCAN more so, tend to spread a hole or an extra electron too widely, which makes such ions too stable. An anion counts only if it holds its electron, in ωB97M-V and at its own structure, since the energy of one that doesn't depends on the basis.", "shared_terms": "Every method's value includes the same spin–orbit shift, from two-component X2C with Boettger's screening, in a split-valence basis, with 30% exact and 70% non-collinear Slater exchange, whose spin part is scaled where a transition metal's spin would otherwise change. In tests that scaling itself lowered a state by up to 0.14 eV (2% of an ionisation energy), and which states had it isn't recorded. The shift can also miss much of a degenerate level's lowering, which matters most in small radicals of heavy metals. Adiabatic values and thresholds are for 0 K, with the same unscaled zero-point energies. Vertical ones have none. An affinity is positive where the anion lies below the neutral.", "neutrals_whose_search_was_refined_in_PBE0-D3(BJ)_in_dft": ["Ni(EtCp)F", "NiF", "EtCp", "Ni(EtCp)"]}, "checks_against_measurements": ["On 24 measured vertical ionisation energies of transition metals' compounds (d⁰ and d¹⁰ halides and oxides, metallocenes and two carbonyls), ωB97M-V is off by a mean of 0.22 eV (2.3%), which passes the limit of 5% that was set beforehand, as do its trends. It had no case like this one, so this counts as unchecked.", "On 23 measured adiabatic ionisation energies of transition metals' compounds (small oxides, carbonyls, Cp compounds and three monofluorides), ωB97M-V is off by a mean of 0.22 eV (2.9%), which passes the limit of 5% that was set beforehand, as do its trends. It had no case like this one, so this counts as unchecked.", "On 36 measured adiabatic electron affinities of transition metals' compounds (mostly oxides and carbonyls, with only two halides), ωB97M-V is off by a mean of 0.20 eV (9.8%), which passes the limit of 12% that was set beforehand, as do its trends. It had no case like this one, so this counts as unchecked.", "On 14 measured vertical detachment energies (two thirds of them of metal halides' closed-shell anions), ωB97M-V is off by a mean of 0.13 eV (2.7%), but that is too few to judge. It gave no value for 1 more. Its mean signed error is -2.0%, and its largest is 0.22 eV. Its differences between related molecules are 17% off, and 5 of the 5 that are clearly not zero have the right sign. The other methods' mean errors are PBE0-D3(BJ) 11.1% on 14, r²SCAN-D4 15.0% on 14, B2GP-PLYP-D3(BJ) 5.4% on 14, CCSD(T) 1.2% on 14.", "On 16 measured thresholds of dissociative ionisation (of halomethanes, three hydrides and three carbonyls), ωB97M-V is off by a mean of 0.25 eV (2.1%), which passes the limit of 3% that was set beforehand, as do its trends. It had no case like this one, so this counts as unchecked.", "Vertical affinities and the other thresholds have no check of their own."], "check_of_the_search": "120 of these molecules, of up to 25 atoms, were drawn at random and calculated again from other starts, with twice the search. Of 63 main-group ones, 59 kept their ionisation energies and adiabatic affinity within 0.05 eV (about 0.5% of an ionisation energy), and in 1 a value changed by over 0.2 eV or only one search found the ion. Of 57 with a transition metal, 54 kept their ionisation energies and adiabatic affinity within 0.05 eV (about 0.5% of an ionisation energy), and in none a value changed by over 0.2 eV or only one search found the ion.", "check_in_a_second_code": "Psi4 1.11 repeated ωB97M-V's single points for 56 small molecules drawn at random, from its own first guess and with no search for the electronic state. Of 99 adiabatic ionisation energies and affinities, 88 agree within 0.02 eV (about 0.2% of an ionisation energy, or 1% of an affinity), and 9 differ by over 0.1 eV. In 8 of those Psi4's total energies are the higher, as they would be if it stopped in a higher state. The median difference is 0.3 meV. ", "doubts": ["Some of these results are doubtful; see the notes after them."], "ionisation": {"vertical_ionisation_energy": {"eV": {"ωB97M-V": 8.49, "PBE0-D3(BJ)": 8.42, "r²SCAN-D4": 8.13, "B2GP-PLYP-D3(BJ)": 8.64}, "agreement": "They agree on its sign, and span 0.51 eV (6% of ωB97M-V's).", "of_which_eV": {"spin–orbit": 0.0}}, "adiabatic_ionisation_energy": {"eV": {"ωB97M-V": 8.22, "PBE0-D3(BJ)": 8.14, "r²SCAN-D4": 7.84, "B2GP-PLYP-D3(BJ)": 8.36}, "agreement": "They agree on its sign, and span 0.52 eV (6% of ωB97M-V's).", "of_which_eV": {"zero-point": -0.02, "spin–orbit": 0.0}}, "the_ion's_relaxation_from_the_neutral's_structure_in_ωB97M-V_eV": -0.26, "the_orbital_that_is_emptied_in_ωB97M-V": {"percent_on": {"C 2p": 84, "Ni 3d": 9}, "rms_radius_Å": 1.9, "without_that_electron_it_is_a": "doublet"}}, "attachment": {"vertical_electron_affinity": {"eV": {"ωB97M-V": 0.96, "PBE0-D3(BJ)": 0.85, "r²SCAN-D4": 0.87, "B2GP-PLYP-D3(BJ)": 1.58}, "agreement": "They agree on its sign, and span 0.73 eV (76% of ωB97M-V's).", "of_which_eV": {"spin–orbit": 0.04}}, "adiabatic_electron_affinity": {"eV": {"ωB97M-V": 1.2, "PBE0-D3(BJ)": 1.11, "r²SCAN-D4": 1.06, "B2GP-PLYP-D3(BJ)": 1.84}, "agreement": "They agree on its sign, and span 0.78 eV (65% of ωB97M-V's).", "of_which_eV": {"zero-point": 0.08, "spin–orbit": 0.0}}, "anion's_vertical_detachment_energy": {"eV": {"ωB97M-V": 1.81, "PBE0-D3(BJ)": 1.67, "r²SCAN-D4": 1.64, "B2GP-PLYP-D3(BJ)": 2.42}, "agreement": "They agree on its sign, and span 0.78 eV (43% of ωB97M-V's).", "of_which_eV": {"spin–orbit": 0.0}}, "the_ion's_relaxation_from_the_neutral's_structure_in_ωB97M-V_eV": -0.19, "the_extra_electron's_orbital_in_the_relaxed_anion_in_ωB97M-V": {"percent_on": {"Ni 3d": 73, "C 2p": 13, "Ni 4s": 11}, "rms_radius_Å": 1.4, "without_that_electron_it_is_a": "triplet"}}, "breaking": {"a_threshold_is": "The least energy that an electron has to bring, for two parts at rest in their lowest forms. An ion can appear later than that, since no barrier or rate of breaking is calculated, and attachment happens only at the molecule's resonances, which aren't calculated either. A negative threshold means that the step gives out energy. To break a bond into neutrals or an ion pair, an electron usually has to excite the molecule first, which can take several eV more than the energy given. Only the breaks that are listed were calculated, and another, such as one within a ligand or the loss of H2 or HX, may need less.", "breaks": [{"parts": [{"species": "NiF", "name": "nickel monofluoride", "spins": {"NiF": "doublet", "NiF⁺": "triplet", "NiF⁻": "triplet"}, "in_ωB97M-V_eV": {"adiabatic ionisation energy": 9.22, "adiabatic electron affinity": 1.43}}, {"species": "EtCp", "name": "ethylcyclopentadienyl radical", "spins": {"EtCp": "doublet", "EtCp⁺": "triplet", "EtCp⁻": "singlet"}, "in_ωB97M-V_eV": {"adiabatic ionisation energy": 7.92, "adiabatic electron affinity": 1.67}}], "thresholds": [{"bond dissociation energy at 0 K": "Ni(EtCp)F → NiF + EtCp", "eV": {"ωB97M-V": 3.51, "PBE0-D3(BJ)": 3.65, "r²SCAN-D4": 3.85, "B2GP-PLYP-D3(BJ)": 3.14}, "agreement": "They agree on its sign, and span 0.71 eV (20% of ωB97M-V's).", "of_which_eV": {"zero-point": -0.13, "spin–orbit": -0.04}}, {"dissociative ionisation": "e⁻ + Ni(EtCp)F → NiF⁺ + EtCp + 2 e⁻", "eV": {"ωB97M-V": 12.73, "PBE0-D3(BJ)": 12.75, "r²SCAN-D4": 13.01, "B2GP-PLYP-D3(BJ)": 12.74}, "agreement": "They agree on its sign, and span 0.28 eV (2% of ωB97M-V's).", "of_which_eV": {"zero-point": -0.12, "spin–orbit": -0.02}, "dissociation_energy_of_Ni(EtCp)F⁺_into_these_in_ωB97M-V_eV": 4.51}, {"dissociative ionisation": "e⁻ + Ni(EtCp)F → NiF + EtCp⁺ + 2 e⁻", "eV": {"ωB97M-V": 11.43, "PBE0-D3(BJ)": 11.47, "r²SCAN-D4": 11.61, "B2GP-PLYP-D3(BJ)": 10.94}, "agreement": "They agree on its sign, and span 0.67 eV (6% of ωB97M-V's).", "of_which_eV": {"zero-point": -0.11, "spin–orbit": -0.04}, "dissociation_energy_of_Ni(EtCp)F⁺_into_these_in_ωB97M-V_eV": 3.21}, {"dissociative attachment": "e⁻ + Ni(EtCp)F → NiF⁻ + EtCp", "eV": {"ωB97M-V": 2.08, "PBE0-D3(BJ)": 2.13, "r²SCAN-D4": 2.22, "B2GP-PLYP-D3(BJ)": 2.17}, "agreement": "They agree on its sign, and span 0.14 eV (7% of ωB97M-V's).", "of_which_eV": {"zero-point": -0.14, "spin–orbit": -0.02}, "dissociation_energy_of_Ni(EtCp)F⁻_into_these_in_ωB97M-V_eV": 3.28}, {"dissociative attachment": "e⁻ + Ni(EtCp)F → NiF + EtCp⁻", "eV": {"ωB97M-V": 1.84, "PBE0-D3(BJ)": 2.04, "r²SCAN-D4": 2.28, "B2GP-PLYP-D3(BJ)": 1.41}, "agreement": "They agree on its sign, and span 0.87 eV (47% of ωB97M-V's).", "of_which_eV": {"zero-point": -0.15, "spin–orbit": -0.04}, "dissociation_energy_of_Ni(EtCp)F⁻_into_these_in_ωB97M-V_eV": 3.04}, {"ion pair": "e⁻ + Ni(EtCp)F → NiF⁻ + EtCp⁺ + e⁻", "eV": {"ωB97M-V": 10.0, "PBE0-D3(BJ)": 9.94, "r²SCAN-D4": 9.98, "B2GP-PLYP-D3(BJ)": 9.98}, "agreement": "They agree on its sign, and span 0.06 eV (1% of ωB97M-V's).", "of_which_eV": {"zero-point": -0.12, "spin–orbit": -0.02}}]}, {"parts": [{"species": "Ni(EtCp)", "name": "(ethylcyclopentadienyl)nickel", "spins": {"Ni(EtCp)": "doublet", "Ni(EtCp)⁺": "triplet", "Ni(EtCp)⁻": "triplet"}, "in_ωB97M-V_eV": {"adiabatic ionisation energy": 6.67, "adiabatic electron affinity": 0.59}}, {"species": "F", "name": "fluorine atom", "spins": {"F": "doublet", "F⁺": "triplet", "F⁻": "singlet"}, "in_ωB97M-V_eV": {"adiabatic ionisation energy": 17.43, "adiabatic electron affinity": 3.34}}], "thresholds": [{"bond dissociation energy at 0 K": "Ni(EtCp)F → Ni(EtCp) + F", "eV": {"ωB97M-V": 5.19, "PBE0-D3(BJ)": 5.23, "r²SCAN-D4": 5.6, "B2GP-PLYP-D3(BJ)": 4.69}, "agreement": "They agree on its sign, and span 0.91 eV (18% of ωB97M-V's).", "of_which_eV": {"zero-point": -0.09, "spin–orbit": -0.03}}, {"dissociative ionisation": "e⁻ + Ni(EtCp)F → Ni(EtCp)⁺ + F + 2 e⁻", "eV": {"ωB97M-V": 11.86, "PBE0-D3(BJ)": 11.74, "r²SCAN-D4": 11.93, "B2GP-PLYP-D3(BJ)": 11.87}, "agreement": "They agree on its sign, and span 0.19 eV (2% of ωB97M-V's).", "of_which_eV": {"zero-point": -0.04, "spin–orbit": 0.0}, "dissociation_energy_of_Ni(EtCp)F⁺_into_these_in_ωB97M-V_eV": 3.64}, {"dissociative ionisation": "e⁻ + Ni(EtCp)F → Ni(EtCp) + F⁺ + 2 e⁻", "eV": {"ωB97M-V": 22.62, "PBE0-D3(BJ)": 22.66, "r²SCAN-D4": 23.12, "B2GP-PLYP-D3(BJ)": 22.06}, "agreement": "They agree on its sign, and span 1.06 eV (5% of ωB97M-V's).", "of_which_eV": {"zero-point": -0.09, "spin–orbit": -0.03}, "dissociation_energy_of_Ni(EtCp)F⁺_into_these_in_ωB97M-V_eV": 14.4}, {"dissociative attachment": "e⁻ + Ni(EtCp)F → Ni(EtCp)⁻ + F", "eV": {"ωB97M-V": 4.6, "PBE0-D3(BJ)": 4.5, "r²SCAN-D4": 4.73, "B2GP-PLYP-D3(BJ)": 4.0}, "agreement": "They agree on its sign, and span 0.73 eV (16% of ωB97M-V's).", "of_which_eV": {"zero-point": -0.14, "spin–orbit": -0.02}, "dissociation_energy_of_Ni(EtCp)F⁻_into_these_in_ωB97M-V_eV": 5.8}, {"dissociative attachment": "e⁻ + Ni(EtCp)F → Ni(EtCp) + F⁻", "eV": {"ωB97M-V": 1.85, "PBE0-D3(BJ)": 2.01, "r²SCAN-D4": 2.31, "B2GP-PLYP-D3(BJ)": 1.33}, "agreement": "They agree on its sign, and span 0.98 eV (53% of ωB97M-V's).", "of_which_eV": {"zero-point": -0.09, "spin–orbit": -0.03}, "dissociation_energy_of_Ni(EtCp)F⁻_into_these_in_ωB97M-V_eV": 3.05}, {"ion pair": "e⁻ + Ni(EtCp)F → Ni(EtCp)⁺ + F⁻ + e⁻", "eV": {"ωB97M-V": 8.52, "PBE0-D3(BJ)": 8.52, "r²SCAN-D4": 8.64, "B2GP-PLYP-D3(BJ)": 8.52}, "agreement": "They agree on its sign, and span 0.12 eV (1% of ωB97M-V's).", "of_which_eV": {"zero-point": -0.04, "spin–orbit": 0.0}}]}], "notes": ["In ωB97M-V the lowest dissociative ionisation here is e⁻ + Ni(EtCp)F → NiF + EtCp⁺ + 2 e⁻, at 11.43 eV. It's the lowest in the other methods too.", "In ωB97M-V the lowest dissociative attachment here is e⁻ + Ni(EtCp)F → NiF + EtCp⁻, at 1.84 eV. Another is lower in PBE0-D3(BJ), r²SCAN-D4 and B2GP-PLYP-D3(BJ)."]}, "structures": [{"species": "Ni(EtCp)F", "spin": "triplet", "⟨S²⟩_in_ωB97M-V": 2.01, "spins_relaxed": ["singlet", "triplet"], "electronic_energies_of_other_low_spins_over_this_one_eV": {"singlet": {"ωB97M-V": 0.54, "PBE0-D3(BJ)": 0.49, "r²SCAN-D4": 0.42, "B2GP-PLYP-D3(BJ)": 0.55, "note": "This is a mixture of spins (⟨S²⟩ is 1.00 in ωB97M-V), so the pure singlet's gap may differ much. It's probably about twice as large."}}, "in_ωB97X-D3(BJ)": {"parts": [{"part": "Ni", "count": 1, "Hirshfeld_charge_e": 0.33, "Hirshfeld_spin": 1.51}, {"part": "EtCp", "count": 1, "distances_Å": {"Ni–C": [2.147, 2.147, 2.148, 2.149, 2.162]}, "Hirshfeld_charge_e": 0.03, "Hirshfeld_spin": 0.36}, {"part": "F", "count": 1, "distances_Å": {"Ni–F": 1.766}, "Hirshfeld_charge_e": -0.35, "Hirshfeld_spin": 0.13}], "angles_degrees": {"EtCp–Ni–F": [169]}, "zero_point_energy_eV": 3.897, "atoms_Å": "Ni 0.000 0.000 0.000; C -0.852 -1.861 0.653; C -1.423 -1.509 -0.608; C -1.313 -2.287 -1.893; C 0.115 -2.732 -2.220; C -2.088 -0.258 -0.434; C -1.933 0.156 0.922; C -1.168 -0.838 1.595; H -0.255 -2.750 0.857; H -1.709 -1.666 -2.713; H -1.974 -3.169 -1.829; H 0.788 -1.863 -2.302; H 0.518 -3.395 -1.439; H 0.146 -3.283 -3.173; H -2.605 0.295 -1.219; H -2.312 1.079 1.359; H -0.858 -0.811 2.639; F 1.481 0.661 -0.699"}}, {"species": "Ni(EtCp)F⁺", "spin": "doublet", "⟨S²⟩_in_ωB97M-V": 1.16, "spins_relaxed": ["doublet", "quartet"], "starts_relaxed": {"by the learned potential": 48, "by DFT": 6}, "in_ωB97X-D3(BJ)": {"parts": [{"part": "Ni", "count": 1, "Hirshfeld_charge_e": 0.46, "Hirshfeld_spin": 1.23}, {"part": "EtCp", "count": 1, "distances_Å": {"Ni–C": [2.088, 2.136, 2.138, 2.155, 2.158]}, "Hirshfeld_charge_e": 0.8, "Hirshfeld_spin": -0.37}, {"part": "F", "count": 1, "distances_Å": {"Ni–F": 1.712}, "Hirshfeld_charge_e": -0.26, "Hirshfeld_spin": 0.14}], "angles_degrees": {"EtCp–Ni–F": [148]}, "zero_point_energy_eV": 3.879, "atoms_Å": "Ni 0.000 0.000 0.000; C -0.655 -1.926 0.649; C -1.258 -1.544 -0.627; C -1.097 -2.230 -1.929; C 0.231 -2.961 -2.127; C -2.074 -0.352 -0.381; C -1.934 -0.008 0.958; C -1.048 -0.991 1.601; H 0.019 -2.770 0.801; H -1.292 -1.508 -2.737; H -1.944 -2.948 -1.969; H 1.075 -2.255 -2.078; H 0.381 -3.755 -1.380; H 0.245 -3.436 -3.117; H -2.642 0.184 -1.143; H -2.379 0.856 1.456; H -0.739 -0.966 2.649; F 1.212 0.342 -1.160"}}, {"species": "Ni(EtCp)F⁻", "spin": "doublet", "⟨S²⟩_in_ωB97M-V": 0.76, "spins_relaxed": ["doublet", "quartet"], "starts_relaxed": {"by the learned potential": 26, "by DFT": 4}, "in_ωB97X-D3(BJ)": {"parts": [{"part": "Ni", "count": 1, "Hirshfeld_charge_e": 0.04, "Hirshfeld_spin": 0.93}, {"part": "EtCp", "count": 1, "distances_Å": {"Ni–C": [2.05, 2.263, 2.28, 2.66, 2.664]}, "Hirshfeld_charge_e": -0.58, "Hirshfeld_spin": 0.04}, {"part": "F", "count": 1, "distances_Å": {"Ni–F": 1.845}, "Hirshfeld_charge_e": -0.46, "Hirshfeld_spin": 0.03}], "angles_degrees": {"EtCp–Ni–F": [156]}, "zero_point_energy_eV": 3.813, "atoms_Å": "Ni 0.000 0.000 0.000; C -1.303 -1.833 0.250; C -1.889 -1.567 -1.026; C -1.766 -2.443 -2.247; C -0.336 -2.502 -2.801; C -2.463 -0.284 -0.976; C -2.241 0.270 0.322; C -1.567 -0.717 1.110; H -0.833 -2.774 0.549; H -2.446 -2.060 -3.029; H -2.109 -3.470 -2.018; H 0.030 -1.489 -3.032; H 0.353 -2.921 -2.050; H -0.275 -3.123 -3.713; H -2.930 0.233 -1.819; H -2.618 1.229 0.684; H -1.383 -0.671 2.186; F 1.566 0.678 -0.699"}}], "notes_on_the_results": {"doubts": ["The double hybrid lies 0.63 eV outside the other functionals' range for the adiabatic electron affinity (and over 0.6 eV for the anion's vertical detachment energy and the vertical electron affinity). Either side may be wrong, as where one determinant describes a species badly.", "In ωB97M-V, Ni(EtCp)F⁺ is a mixture of spins (⟨S²⟩ is 1.16, against 0.75 for a pure doublet), and no energy is corrected for that.", "In r²SCAN-D4, NiF slid away from the electronic state that it started in.", "The methods disagree on the spin of NiF⁻: the singlet is lower in B2GP-PLYP-D3(BJ), by up to 0.20 eV. The relaxed NiF⁻ is taken as the triplet in every method.", "In ωB97M-V, NiF⁻ slid away from the electronic state that it started in.", "The methods disagree on the spin of EtCp⁺: the singlet is lower in ωB97M-V, by up to 0.08 eV. The relaxed EtCp⁺ is taken as the triplet in every method.", "The methods disagree on the spin of Ni(EtCp)⁺: the singlet is lower in B2GP-PLYP-D3(BJ), by up to 0.13 eV. The relaxed Ni(EtCp)⁺ is taken as the triplet in every method.", "The singlet of Ni(EtCp)⁻ lies too close to its triplet to be sure of its spin.", "In ωB97M-V, Ni(EtCp)F⁺ at the neutral's structure is a mixture of spins (⟨S²⟩ is 1.27, against 0.75 for a pure doublet), and no energy is corrected for that."]}, "run_times": ["ωB97X-D3(BJ) relaxations of a neutral species, with its vibrations, and its single points in four functionals and with spin–orbit coupling, and its ions at that structure, its Hartree–Fock orbitals and its dipole in small fields, in PySCF, 3 runs (16 to 18 atoms): 939 to 2,982 s each on 8 vCPUs (AMD EPYC).", "search over the ions' shapes, conformers and spins, with the learned potential OrbMol-v2, 3 runs (16 to 18 atoms): 106 to 136 s each on 4 vCPUs (AMD EPYC).", "ωB97X-D3(BJ) relaxations of a cation, with its vibrations, and its single points in four functionals and with spin–orbit coupling, in PySCF, 3 runs (16 to 18 atoms): 622 to 2,034 s each on 8 vCPUs (AMD EPYC).", "ωB97X-D3(BJ) relaxations of an anion, with its vibrations, and its single points in four functionals and with spin–orbit coupling, in PySCF, 3 runs (16 to 18 atoms): 391 to 4,070 s each on 8 vCPUs (AMD EPYC, Intel Xeon).", "ωB97X-D3(BJ) relaxations of a neutral species, with its vibrations, and its single points in four functionals and with spin–orbit coupling, and its ions at that structure, its Hartree–Fock orbitals and its dipole in small fields, in PySCF, 2 runs (1 to 2 atoms): 14 to 237 s each on 4 vCPUs (AMD EPYC, Intel Xeon).", "ωB97X-D3(BJ) relaxations of a cation, with its vibrations, and its single points in four functionals and with spin–orbit coupling, in PySCF, 2 runs (1 to 2 atoms): 10 to 255 s each on 4 vCPUs (AMD EPYC, Intel Xeon).", "ωB97X-D3(BJ) relaxations of an anion, with its vibrations, and its single points in four functionals and with spin–orbit coupling, in PySCF, 2 runs (1 to 2 atoms): 13 to 300 s each on 4 vCPUs (AMD EPYC)."]}